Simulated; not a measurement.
{"formula": "Pd2Ge", "space_group": "P-62m", "property": "surface energy and work function", "of": {"face": "(1 0 -1 0)", "termination": "Pd, with Ge at 0.35 Å, Pd at 0.73 Å and Pd2Ge at 2.27 Å beneath it as cut"}, "method": {"name": "r²SCAN on a slab", "program": "dft", "known_error": "In our r²SCAN tests, work functions were 0.2 eV too low on average and up to 0.7 (37 faces of 16 crystals), and five elements' mean surface energies within 21% of measurement; compounds' are untested."}, "notes": ["The surface stress is rough: in our test on one face of a metal, it went from 0.8 to 1.9 N/m with the mesh and the thickness.", "The cut breaks 25.6 Pd–Ge (2.47 to 2.70 Å) and 17.0 Pd–Pd (2.87 Å) bonds per nm², for the two new faces together.", "The slab is bare and stoichiometric. A learned potential (PET-OMat) chose its cut and starting positions, from which r²SCAN relaxed it. A reconstruction may have been missed, and no other thickness was tried."], "caution": "The crystal's structure or ground state is in some doubt; see the notes after the results.", "structure": {"cell": {"a": 6.66, "c": 3.526}, "sites": [["Pd", "3f", 0.3935, 0, 0], ["Pd", "3g", 0.7333, 0, 0.5], ["Ge", "1a", 0, 0, 0], ["Ge", "2d", "1/3", "2/3", 0.5]], "relaxed_in": "r²SCAN", "starting_structure": "a calculated one from the Materials Project", "slab": {"atoms": 27, "thickness_A": 17.3, "surface_cell": {"a": 3.53, "b": 6.66, "gamma": 90.0}}}, "values": {"surface_energy_J_per_m2": 1.39, "work_function_eV": 4.63, "tensile_surface_stress_averaged_over_directions_N_per_m": 0.9, "outer_atoms_move_out_from_slab_middle_A": {"Pd": -0.23}}, "ground_state": {"method": "r²SCAN", "program": "dft", "energy_above_hull_meV_per_atom": 0, "magnetic_order": "none"}, "notes_on_the_results": {"notes": ["The remaining notes are on the crystal's structure and ground state.", "Learned potentials relaxed some other structures of this formula and put them higher, and DFT didn't calculate them, so one may still be lower."]}, "run_times": {"this_property": ["The learned potential PET-OMat, first guess at the structure, which DFT may not use (9 atoms): 9 s on 4 vCPUs (Intel Xeon).", "The learned potential PET-OMat, screening and relaxations of candidate slabs, 3 runs (at most 112 atoms): from 24 s (1 face) to 3.5 min (11 faces) on 16 vCPUs (AMD EPYC), summing to 4.8 min.", "r²SCAN relaxation in a fixed cell, 3 runs (cell with vacuum): from 3.1 min (36 atoms, 36 k-points, 4 steps) to 12 min (45 atoms, 25 k-points, 5 steps) on 16 vCPUs, summing to 22 min.", "r²SCAN single point, 3 runs (cell with vacuum): from 46 s (36 atoms, 81 k-points) to 5.7 min (45 atoms, 64 k-points) on 16 vCPUs, summing to 8.6 min.", "r²SCAN single point, 3 runs (9 atoms): from 42 s (1,539 k-points) to 3.0 min (1,728 k-points) on 4 vCPUs (AMD EPYC), summing to 6.3 min.", "Together these used 9.9 vCPU-hours.", "These runs were for 3 cuts of its faces together."]}}